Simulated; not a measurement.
{"formula": "CaZrO3", "space_group": "Pnma", "property": "the elastic constants, and the bulk, shear and Young's moduli", "method": {"name": "small strains, starting from the crystal as relaxed in MS2", "program": "VASP 6.6.1", "run_in": "MS2", "as_run": ["VASP strained the relaxed crystal, in MS2."], "in_general": "The cell is strained slightly along each independent direction, its atoms are relaxed, and the elastic constants are read from the stresses, in the ground state's own method and magnetic order. The moduli are Hill's means for a dense polycrystal at 0 K. They say how a perfect crystal gives at first, and nothing of when it yields or breaks. Our DFT code, VASP or ABINIT gives the forces and stresses, and our own scripts fit the constants to them. Outside our DFT code they also relax the atoms, and they correct VASP's stress for its cutoff."}, "notes": ["VASP strained the relaxed crystal, in MS2."], "structure": {"cell": {"a": 5.767, "b": 8.009, "c": 5.577}, "sites": [["Ca", "4c", 0.0512, 0.25, 0.4865], ["Zr", "4a", 0, 0, 0], ["O", "4c", 0.4584, 0.25, 0.6074], ["O", "8d", 0.2002, 0.5571, 0.6976]], "relaxed_in": "MS2", "starting_structure": "a measured one from the Crystallography Open Database"}, "values": {"bulk_modulus_in_GPa": 161, "shear_modulus_in_GPa": 92, "Young's_modulus_in_GPa": 231}, "notes_on_the_results": {"notes": ["Elastic constants in GPa (atoms relaxed under strains of about 1%, x along a and y in the plane of a and b): C₁₁ = 306, C₁₂ = 89.6, C₁₃ = 116, C₂₂ = 289, C₂₃ = 89.3, C₃₃ = 264, C₄₄ = 83.0, C₅₅ = 96.1, C₆₆ = 94.6.", "A polycrystal, by Hill's mean: bulk modulus 161 GPa, shear modulus 91.8 GPa, Young's modulus 231 GPa, Poisson's ratio 0.26."]}, "run_times": {"this_calculation": ["The learned potential PET-OMat, finite-difference Hessian to precondition DFT's relaxation, 7 runs (20 atoms): 9 to 11 s each on 4 vCPUs (Intel Xeon), summing to 70 s.", "VASP, MS2 relaxation in a fixed cell for the elastic constants, 7 runs (20 atoms, 72 k-points): from 3.7 min (2 steps) to 9.1 min (3 steps) on 16 vCPUs, summing to 46 min.", "Together these used 12 vCPU-hours."]}}